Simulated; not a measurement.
{"formula": "Ag3Au4Zn4", "space_group": "P-1", "property": "electric field gradients and quadrupole couplings", "method": {"name": "r²SCAN", "program": "dft", "known_error": "These runs use's own PAW data, which differ from the ground state's."}, "notes": ["The gradients are for atoms at rest. Vzz is the tensor's principal value of largest size. A coupling is the size of eQVzz/h, for the isotope's tabulated quadrupole moment Q (Stone, IAEA, INDC(NDS)-0833, 2021). A site's number counts its element's sites in the structure's order.", "Spin–orbit coupling is left out, which can move the gradients at and beside Au. In our tests it moved some heavy elements' by next to nothing, and Bi's in Bi₂Se₃ by over half."], "caution": "Some of these results are doubtful; see the notes after them.", "structure": {"cell": {"a": 5.046, "b": 5.034, "c": 7.245, "alpha": 78.64, "beta": 86.55, "gamma": 84.39}, "sites": [["Ag", "1a", 0, 0, 0], ["Ag", "2i", 0.0662, 0.4276, 0.2], ["Au", "2i", 0.2153, 0.8623, 0.4166], ["Au", "2i", 0.4568, 0.2902, 0.8901], ["Zn", "2i", 0.2663, 0.3341, 0.5505], ["Zn", "2i", 0.4044, 0.8252, 0.7582]], "relaxed_in": "r²SCAN", "starting_structure": "a calculated one from the Alexandria database"}, "values": {"sites": {"Ag1": {"Vzz_1e21_V_per_m2": -5.18, "asymmetry": 0.93}, "Ag2": {"Vzz_1e21_V_per_m2": -1.17, "asymmetry": 0.97}, "Au1": {"Vzz_1e21_V_per_m2": -13.6, "asymmetry": 0.69, "Vzz_axis": "towards a neighbouring Au", "isotope": "197Au", "quadrupole_coupling_size_MHz": 180, "highest_NQR_line_MHz": 97.0}, "Au2": {"Vzz_1e21_V_per_m2": 5.04, "asymmetry": 0.96, "Vzz_axis": "at 40° to its shortest bond (to Zn)", "isotope": "197Au", "quadrupole_coupling_size_MHz": 66.7, "highest_NQR_line_MHz": 38.1}, "Zn1": {"Vzz_1e21_V_per_m2": 2.71, "asymmetry": 0.74, "isotope": "67Zn", "quadrupole_coupling_size_MHz": 8.0, "highest_NQR_line_MHz": 2.21}, "Zn2": {"Vzz_1e21_V_per_m2": 3.1, "asymmetry": 0.39, "isotope": "67Zn", "quadrupole_coupling_size_MHz": 9.14, "highest_NQR_line_MHz": 2.67}}}, "ground_state": {"method": "r²SCAN", "program": "dft", "energy_above_hull_meV_per_atom": 32, "magnetic_order": "none"}, "notes_on_the_results": {"notes": ["At Au2, a coarser mesh of k-points changes the gradient by 8%.", "By Löwdin's projections in the DFT code, Au1's d orbitals hold 9.78 electrons, and dxy + dx²−y² − (dxz + dyz)/2 − dz² is +0.01, with z along the axis of Vzz; Au2's d orbitals hold 9.78 electrons, and dxy + dx²−y² − (dxz + dyz)/2 − dz² is 0.00, with z along the axis of Vzz. These counts move charge from anions to cations, so they compare only between sites with like neighbours, and to about 0.03 electron. A positive imbalance makes Vzz more positive, but uneven p orbitals, which aren't counted, often outweigh it.", "The gradient at Au1 and Au2 is less sure than the known error says. Those of linear gold(I) were 11 to 38% too small, and those of square-planar gold(III) up to 1.9 mm/s off, most of all where the measured one is near zero.", "At Ag1, Ag2, Zn1 and Zn2, a coarser mesh of k-points may change the gradient by up to a quarter, or by 0.04 × 10²¹ V/m² where it is small.", "Where the asymmetry is near 1, Vzz's sign and axis say little."]}, "run_times": {"this_property": ["r²SCAN single point with electric field gradients (11 atoms, 1,144 k-points): 46 s on 16 vCPUs (Intel Xeon).", "r²SCAN single point with electric field gradients on a coarser k-mesh as a check (11 atoms, 540 k-points): 3.1 min on 4 vCPUs (Intel Xeon).", "r²SCAN single point (11 atoms, 540 k-points): 43 s on 16 vCPUs (AMD EPYC).", "Together these used 36 vCPU-minutes."]}}